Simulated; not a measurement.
{"formula": "LaPd4GaAl2", "space_group": "R-3m", "property": "relaxed structure and formation energy", "method": {"name": "r²SCAN", "program": "dft", "known_error": "On alloys and other crystals with few anions or none in our tests, it missed measured formation enthalpies by 0.05 eV per atom and volumes by 1.5% on average. Its competing phases and elements may have used any of our builds. Put on one zero, their energies agreed within 0.13 meV per atom in nine of ten, but about one magnetic run in fifty ended in another state."}, "notes": ["A learned potential took the relaxation's first steps, and DFT finished it. No distortion of lower symmetry was looked for, except any that an order of spins or orbitals brings, so the crystal may be unstable against one.", "The hull is built from a list of measured and predicted phases of these elements, in the same method. Most of those were relaxed by a learned potential and then loosely by DFT, which in a few left the potential's cell as it was.", "In our tests the cohesive energies of 22 transition metals missed by 0.4 eV per atom on average, and a compound carries its elements' errors in proportion.", "The states at the Fermi level are averaged over about 0.1 eV.", "A label such as Pd1 counts that element's sites, in the structure's order.", "Our list of phases has no other structure of this formula, so none was compared."], "values": {"formation_energy_eV_per_atom": -0.814, "energy_above_hull_meV_per_atom": 98, "cohesive_energy_eV_per_atom": 4.61, "band_gap_eV": 0.0, "states_at_fermi_level_per_eV_per_atom": 0.45, "unenhanced_sommerfeld_coefficient_mJ_per_K2_per_mol_of_atoms": 1.06, "density_g_per_cm3": 8.03, "volume_Å3_per_atom": 17.79, "magnetic_order": "none", "dimensions_of_bonding": 3, "is_polar": false, "nearest_neighbours_Å": {"Pd–Ga": 2.51, "Pd–Al": 2.55, "La–Pd": 3.16}, "neighbours": {"La": "6 Pd at 3.16 Å and 6 Al at 3.59 Å", "Pd1": "3 Ga at 2.61 Å, 4 Al (3 at 2.69 and 1 at 2.72 Å) and 6 Pd (3 at 2.98 and 3 at 2.99 Å)", "Pd2": "1 Ga at 2.51 Å, 3 Al at 2.55 Å, 3 Pd at 2.99 Å and 3 La at 3.16 Å", "Ga": "8 Pd (2 at 2.51 and 6 at 2.61 Å) [cube]", "Al": "7 Pd (3 at 2.55, 3 at 2.69 and 1 at 2.72 Å), 3 Ga at 3.11 Å and 3 La at 3.59 Å"}, "lowest_mixture_of_other_formulas": [{"formula": "PdAl", "space_group": "P2_13", "share_of_atoms": 0.5, "formation_energy_eV_per_atom": -0.926, "structure_is_from": "the Materials Project"}, {"formula": "LaPd2Ga", "space_group": "Pnma", "share_of_atoms": 0.5, "formation_energy_eV_per_atom": -0.898, "structure_is_from": "the Materials Project"}], "energy_above_that_mixture_meV_per_atom": 98}, "structure": {"cell": {"a": 4.282, "c": 26.892}, "sites": [["La", "3a", 0, 0, 0], ["Pd", "6c", 0, 0, 0.1357], ["Pd", "6c", 0, 0, 0.4066], ["Ga", "3b", 0, 0, 0.5], ["Al", "6c", 0, 0, 0.2367]], "relaxed_in": "r²SCAN", "before_relaxation": {"source": "a calculated one from the Alexandria database", "space_group": "R-3m", "cell": {"a": 4.328, "c": 26.722}, "sites": [["La", "3a", 0, 0, 0], ["Pd", "6c", 0, 0, 0.1346], ["Pd", "6c", 0, 0, 0.4049], ["Ga", "3b", 0, 0, 0.5], ["Al", "6c", 0, 0, 0.2377]]}}, "notes_on_the_results": {"notes": ["The formation energy is relative to double hcp La, fcc Pd (ferromagnetic in r²SCAN, unlike the real metal; the moments lower that metal by about 10 meV per Pd atom), α-Ga and fcc Al.", "No lower state came from starting with parallel spins."]}, "run_times": {"relaxation_and_ground_state": ["The learned potential PET-MAD, first guess at the structure, which DFT may not use (8 atoms): 12 s on 4 vCPUs (AMD EPYC).", "r²SCAN single point, 5 runs (8 atoms): from 7 s (256 k-points, light settings) to 13 s (81 k-points, spin-polarised) on 4 vCPUs (Intel Xeon), summing to 53 s.", "r²SCAN relaxation (8 atoms, 338 k-points, 5 steps): 7 s on 16 vCPUs (Intel Xeon).", "r²SCAN single point with band energies (8 atoms, 392 k-points, bands at 156 k-points): 8 s on 16 vCPUs (Intel Xeon).", "Together these used 8.3 vCPU-minutes."]}}